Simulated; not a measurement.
{"formula": "Rb2Cu2PaSe4", "space_group": "C2/m", "property": "altermagnetism and spin splitting", "method": {"name": "r²SCAN+rVV10", "program": "dft", "known_error": "Its classing of a given order agreed with a second analysis for all 137 antiferromagnets in our tests, so it is as sure as the calculated order and structure."}, "notes": ["These values belong to the calculated collinear order, which may well not be the real one, and another order would have others.", "The values leave out spin–orbit coupling.", "The remaining notes are on the crystal's structure and ground state.", "Few compounds of Pa have been made, so a missing competing phase is likelier than usual.", "A partly filled 5f shell has several states in r²SCAN, and a calculation can end in one that is up to 0.1 eV per atom above the lowest, with another gap and another ranking of the magnetic orders.", "The moments on protactinium are the spins alone, without the orbital moment, which opposes the spin and is usually as large or larger. The real moments on protactinium, and their order, may be quite different, or they may vanish.", "r²SCAN puts the filled 5f levels of protactinium too high and the empty ones too low, so the real gap may be much wider than r²SCAN's.", "With spin–orbit coupling a gap in r²SCAN+rVV10 is usually too narrow, so it needn't be nearer the real one than the gap without.", "r²SCAN+rVV10 can choose the wrong magnetic order, or give one to a crystal that really has none."], "caution": "The crystal's structure or ground state is in some doubt; see the notes after the results.", "structure": {"cell": {"a": 14.985, "b": 4.135, "c": 8.034, "beta": 109.11}, "sites": [["Rb", "4i", 0.1376, 0, 0.5619], ["Cu", "4i", 0.3192, 0, 0.0118], ["Pa", "2a", 0, 0, 0], ["Se", "4i", 0.1997, 0, 0.1703], ["Se", "4i", 0.4779, 0, 0.2339]], "relaxed_in": "r²SCAN+rVV10", "starting_structure": "a calculated one from the Alexandria database"}, "values": {"is_altermagnet": false, "largest_spin_moment_within_a_sphere_μB": 0.98}, "ground_state": {"method": "r²SCAN+rVV10", "program": "dft", "energy_above_hull_meV_per_atom": 0, "magnetic_order": "antiferromagnetic"}, "notes_on_the_results": {"notes": ["In the calculated order, spins are opposed in all of the Pa–Pa pairs at 4.13 Å. The real crystal's pattern can be another.", "It isn't an altermagnet, since a translation takes one spin's atoms to the other's, which makes the two spins' bands the same at every k-point. None of the orders that were searched is one.", "The remaining notes are on the crystal's structure and ground state.", "Against the structure on which the magnetic orders were first compared, the lowest one's relaxation strains the crystal by up to 2.4%.", "The ground state's band edges weren't searched for again with spin–orbit coupling, so its gap with that may be too wide."]}}